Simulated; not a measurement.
{"step": "Si–Si + H₂S → Si–SH + H–Si", "site": "one of the stack's own Si–Si bonds", "place": "1.0 Å into the Si from interface 1, Si(001) under Si₄O₅N₂", "stack": "Si₄O₅N₂ on Si(001)", "series": ["the reactions of one bond (at Si109–Si110, one of the stack's own Si–Si bonds) in a stack of Si₄O₅N₂ on Si(001), by the reagent"], "model": "The clean cell has 236 atoms and is 11.5 × 11.5 Å in the plane. It repeats 18 Å of Si and 11 Å of amorphous Si₄O₅N₂, with no vacuum. In the plane the Si has r²SCAN's lattice constant (a = 5.444 Å). The film is one small, fully bonded network of about 2.4 g/cm³, which stands in for the glass. The channel's atoms with one, two and three bonds to O or N number 4, 4 and 1 at interface 1, and 4, 5 and 3 at interface 2. The cell is one of 48 networks that were annealed by switching bonds under a model of springs, with six H atoms on chosen sorts of site. The learned potential PET-MAD relaxed the lowest, and r²SCAN chose among eight for a low energy, a clean gap, a small field in the channel and a usual density. The cell was aged until 47 anneals and pushes with PET-MAD proposed nothing that r²SCAN put 0.01 eV lower. r²SCAN then relaxed its atoms and its period. A real interface has many local structures, and this is only one.", "method": "Plane-wave PAW DFT in our DFT code, with waves that fade out about a cutoff of 510 eV and end at 561, the one k-point (¼, ¼, ¼) and 0.01 eV of Gaussian smearing. A model of springs sketched routes for this step, with its possible partners and the sides from which they meet. A learned potential followed those, and proposed 3 routes. The meta-GGA r²SCAN took a single point at each one's top, and relaxed the ends of each, with all atoms free in a fixed lattice. It ran a climbing-image nudged elastic band of five inner images on 2 of them, and the one with about the lowest top is given, with a preference for the named bonds and for low ends. The screened hybrid HSE06 then relaxed that route's ends and band again. The values in the double range-separated hybrid HISS are single points on HSE06's structures. The values in r²SCAN+rVV10 and the GGA RPBE are single points on r²SCAN's structures. The periodic images of each stage's fitted dipole are removed by this study's own model of layered dielectrics. Every functional's start, top and end were solved with a search for lower electronic states. This is one step at one site of one model, and another mechanism can be lower. The energies have no vibrations, tunnelling or temperature.", "known_errors": "Against 10 measured activation energies of H₂'s reaction with dangling bonds and of the H's loss, with zero-point terms, HSE06 was 0.35 eV off on average (16% of their size). That missed our marks, but beat predicting no change between like cases. The others' mean misses were: HISS 0.36 eV (17%), r²SCAN 0.39 eV (18%). At the Si and Ge of a channel, its barriers counted from H₂ in the gas were on average 0.33 eV too low (21%), and its energies to free an H atom 0.48 eV too high (18%). Some of the measured barriers count from H₂ dissolved in the oxide, which could move that first error by 0.1 eV (6%) either way. Those are all in Si, SiGe, SiC or SiO₂, and no other material's, passivant's or step's energy was checked. In 162 cases drawn at random, a wider search from another seed found a top over 0.1 eV lower in r²SCAN for 11, by up to 1.05 eV (65% of its barrier). In 124 cases, VASP's r²SCAN barrier on the same structures differed by 0.01 eV on average (0.9%).", "conventions": "The reaction energy is the end's less the start's. Each is this route's own local minimum, with the reactants or the products side by side, and their lowest form can lie well under it. Atoms keep their numbers in the clean stack, but for added ones and the site's own H, which follow those, and z runs across the layers. Each near atom is given in one periodic image, so a bond may cross the cell's edge. An IAO charge is an atom's charge in our DFT code's intrinsic atomic orbitals.", "bonds_in_HSE06": {"broken": ["Si109–Si110", "S237–H239"], "formed": ["Si109–H239", "Si110–S237"]}, "barrier_eV": {"HSE06": 1.79, "HISS": 1.91, "r²SCAN": 1.63, "r²SCAN+rVV10": 1.6, "RPBE": 1.9}, "reverse_barrier_eV": {"HSE06": 1.09, "HISS": 1.21, "r²SCAN": 0.98, "r²SCAN+rVV10": 0.96, "RPBE": 0.95}, "reaction_energy_eV": {"HSE06": 0.71, "HISS": 0.7, "r²SCAN": 0.66, "r²SCAN+rVV10": 0.64, "RPBE": 0.94}, "eV over the neutral site alone and H₂S in the gas": {"start": {"HSE06": 0.18, "HISS": 0.1, "r²SCAN": -0.05, "r²SCAN+rVV10": -0.38, "RPBE": 0.6}, "top": {"HSE06": 1.97, "HISS": 2.01, "r²SCAN": 1.58, "r²SCAN+rVV10": 1.22, "RPBE": 2.5}, "end": {"HSE06": 0.88, "HISS": 0.8, "r²SCAN": 0.6, "r²SCAN+rVV10": 0.26, "RPBE": 1.55}}, "agreement_of_the_functionals": {"spread_of_the_barrier": "0.31 eV, or 17% of HSE06's barrier", "all_give_the_reaction_energy_one_sign": true}, "paths": {"HSE06": {"distance_along_it_angstrom": [0.0, 1.47, 2.92, 4.23, 5.52, 7.06, 8.85], "uncorrected_energy_eV": [0.0, 0.07, 0.22, 0.43, 0.59, 1.79, 0.71], "lengths_angstrom": {"Si109–Si110": [2.51, 2.51, 2.51, 2.52, 2.55, 2.98, 3.45], "Si109–H239": [4.77, 4.38, 3.52, 2.94, 2.53, 1.8, 1.51], "Si110–S237": [6.22, 5.65, 5.03, 4.36, 3.67, 3.25, 2.23], "S237–H239": [1.34, 1.34, 1.34, 1.34, 1.34, 1.97, 2.45]}}, "r²SCAN": {"distance_along_it_angstrom": [0.0, 1.37, 2.83, 4.4, 5.92, 7.16, 8.78], "uncorrected_energy_eV": [0.0, 0.04, 0.19, 0.41, 0.62, 1.63, 0.66], "lengths_angstrom": {"Si109–Si110": [2.51, 2.51, 2.52, 2.53, 2.58, 2.99, 3.34], "Si109–H239": [4.81, 4.29, 3.65, 2.92, 2.4, 1.81, 1.55], "Si110–S237": [6.26, 5.77, 5.11, 4.34, 3.58, 3.27, 2.28], "S237–H239": [1.34, 1.34, 1.34, 1.34, 1.35, 1.99, 2.51]}}}, "hydrogen's_vibrations_in_r²SCAN": {"moving_atoms_with_all_others_held": ["H239"], "harmonic_modes_per_cm": {"start": [250, 843, 2680], "top": ["687i", 767, 1503], "end": [658, 971, 1714]}, "zero_point_energy_to_add_eV": {"barrier": {"H": -0.093, "D": -0.066}, "reverse_barrier": {"H": -0.067, "D": -0.047}, "reaction_energy": {"H": -0.027, "D": -0.019}}}, "rates": {"about": "Estimates as (kT/h) exp(−barrier/kT), with any zero-point term above, and with no entropy or tunnelling. They are for atoms that already lie as at that end, so the supply of a reactant isn't in them. A barrier under 0.15 eV has none, nor has a path with no top between its ends, or an end that is held or that lies over a dip. The isotope ratio is from the harmonic partition functions of the modes above. An error of 0.1 eV is a factor of 18 at 125 °C, and of 6 at 400 °C.", "forward at 125 °C": {"log10_per_second": {"HSE06": -8.6, "HISS": -10.1, "r²SCAN": -6.5, "r²SCAN+rVV10": -6.2, "RPBE": -10.0}, "spread_in_decades": 3.9, "rate_over_that_with_D_for_every_moving_H": 2.7}, "forward at 400 °C": {"log10_per_second": {"HSE06": 0.4, "HISS": -0.5, "r²SCAN": 1.6, "r²SCAN+rVV10": 1.9, "RPBE": -0.4}, "spread_in_decades": 2.4, "rate_over_that_with_D_for_every_moving_H": 2.0}, "reverse at 125 °C": {"log10_per_second": {"HSE06": 0.0, "HISS": -1.5, "r²SCAN": 1.4, "r²SCAN+rVV10": 1.6, "RPBE": 1.7}, "spread_in_decades": 3.2, "rate_over_that_with_D_for_every_moving_H": 1.9}, "reverse at 400 °C": {"log10_per_second": {"HSE06": 5.5, "HISS": 4.6, "r²SCAN": 6.3, "r²SCAN+rVV10": 6.5, "RPBE": 6.5}, "spread_in_decades": 1.9, "rate_over_that_with_D_for_every_moving_H": 1.6}}, "electrons_in_HSE06": {"gap of Si, eV": 1.13, "start": {"iao_charges": {"S237": -0.24, "H238": 0.12, "H239": 0.13, "Si109": 0.55, "Si110": 0.55}, "localised orbitals over the valence edge of Si": [{"eV": -1.94, "spin": "both", "filling": 1.0, "largest_shares": {"S237": 0.45}}]}, "top": {"iao_charges": {"S237": -0.49, "H238": 0.11, "H239": -0.03, "Si109": 0.69, "Si110": 0.7}, "localised orbitals over the valence edge of Si": [{"eV": -0.8, "spin": "both", "filling": 1.0, "largest_shares": {"S237": 0.17, "H239": 0.04}}, {"eV": -0.42, "spin": "both", "filling": 1.0, "largest_shares": {"S237": 0.18, "Si106": 0.04, "Si114": 0.03, "Si107": 0.03}}]}, "end": {"iao_charges": {"S237": -0.31, "H238": 0.13, "H239": -0.17, "Si109": 0.69, "Si110": 0.77}}}, "ends_in_HSE06": {"start": [{"atom": "S237", "bonds_angstrom": {"H239": 1.336, "H238": 1.34}, "bond_angles_degrees": [93.8]}, {"atom": "H238", "bonds_angstrom": {"S237": 1.34}}, {"atom": "H239", "bonds_angstrom": {"S237": 1.336}}, {"atom": "Si109", "bonds_angstrom": {"O222": 1.647, "Si105": 2.385, "Si100": 2.436, "Si110": 2.508}, "bond_angles_degrees": [101.8, 105.7, 106.1, 107.4, 117.1, 117.3]}, {"atom": "Si110", "bonds_angstrom": {"O224": 1.647, "Si101": 2.339, "Si102": 2.379, "Si109": 2.508}, "bond_angles_degrees": [102.2, 104.1, 105.8, 110.7, 110.9, 122.7]}], "end": [{"atom": "S237", "bonds_angstrom": {"H238": 1.342, "Si110": 2.23}, "bond_angles_degrees": [94.7]}, {"atom": "H238", "bonds_angstrom": {"S237": 1.342}}, {"atom": "H239", "bonds_angstrom": {"Si109": 1.513}}, {"atom": "Si109", "bonds_angstrom": {"H239": 1.513, "O222": 1.63, "Si100": 2.348, "Si105": 2.375}, "bond_angles_degrees": [90.6, 104.4, 104.4, 110.4, 116.4, 125.1]}, {"atom": "Si110", "bonds_angstrom": {"O224": 1.648, "S237": 2.23, "Si102": 2.336, "Si101": 2.415}, "bond_angles_degrees": [89.7, 95.3, 100.5, 108.9, 124.8, 142.2]}]}, "near_atoms_in_HSE06_angstrom": {"start": {"H239": [2.31, -0.69, 3.17], "Si110": [-0.57, 1.18, -0.72], "Si109": [-0.57, -1.33, -0.59], "S237": [2.15, -0.88, 4.48], "O222": [-0.3, -2.0, 0.89], "O224": [-0.86, 2.14, 0.59], "H238": [2.78, 0.25, 4.82], "Si102": [1.48, 1.77, -1.78], "Si105": [1.34, -1.88, -1.91], "O231": [-2.7, -0.25, 1.82], "Si169": [-0.44, 2.66, 2.05], "O206": [-0.9, 1.39, 3.03], "Si180": [-0.37, -2.68, 2.37], "Si101": [-2.39, 1.67, -2.11], "Si114": [3.35, -1.25, -0.86], "O191": [-0.98, -1.43, 3.3], "Si111": [3.52, 1.1, -0.69], "O223": [1.16, 2.96, 1.95], "Si100": [-2.54, -2.07, -1.81], "H119": [-0.53, -4.01, -0.62], "Si92": [-2.48, -0.25, -3.39], "O205": [3.75, -1.75, 0.69], "N132": [1.19, -3.2, 2.9], "O197": [4.02, 1.28, 0.87], "H150": [3.9, 1.23, 3.29], "Si160": [2.17, 4.24, 1.92], "Si149": [4.89, 1.41, 2.24], "Si147": [1.61, -4.08, 4.44], "O190": [3.39, 1.83, 5.76], "O186": [1.7, -3.68, 6.01], "O196": [-5.72, 1.01, 4.95], "Si170": [2.46, 1.86, 7.09], "Si161": [5.0, 2.17, 5.7], "O217": [2.37, 0.36, 7.73], "H146": [4.81, -1.28, 6.69]}, "top, those over 0.1 Å from the start": {"H239": [0.0, 0.0, 0.0], "Si110": [-0.57, 1.4, -0.75], "Si109": [-0.6, -1.57, -0.64], "S237": [1.5, -0.08, 1.27], "O222": [-0.48, -2.16, 0.87], "O224": [-0.91, 2.32, 0.56], "H238": [1.75, 1.22, 1.45], "O223": [1.13, 3.06, 1.95], "O205": [3.89, -1.75, 0.71], "O197": [4.21, 1.37, 0.79], "H150": [3.87, 1.15, 3.24], "O190": [3.37, 1.72, 5.74]}, "end, those over 0.1 Å from the start": {"H239": [-1.0, -0.37, -0.63], "Si110": [-0.29, 1.58, -0.56], "Si109": [-0.67, -1.84, -0.7], "S237": [0.89, 0.26, 0.8], "O222": [-0.41, -2.28, 0.85], "O224": [-0.89, 2.67, 0.53], "H238": [1.68, 1.24, 1.25], "Si102": [1.62, 1.91, -1.87], "Si169": [-0.51, 2.85, 2.09], "O206": [-1.02, 1.52, 2.97], "Si101": [-2.23, 1.6, -1.99], "O191": [-0.94, -1.33, 3.28], "Si111": [3.6, 1.12, -0.75], "O223": [1.11, 3.09, 2.08], "Si100": [-2.63, -2.25, -1.91], "H119": [-0.55, -4.06, -0.72], "Si160": [2.15, 4.33, 1.98]}}, "other_routes_in_r²SCAN": ["Its top lies 0.09 eV under the given one's, and in it Si109–H239 also forms, Si111–S237 also forms and Si109–S237 doesn't change as named."], "run_times": ["r²SCAN relaxation in our DFT code (236 atoms): 60 s on 16 vCPUs (AMD EPYC).", "r²SCAN single point with a search for lower states in our DFT code, 4 runs (236 to 239 atoms): 93 to 207 s each on 16 vCPUs (AMD EPYC, Intel Xeon).", "sketches of the reaction's routes from a model of springs: 6 s on 2 vCPUs (AMD EPYC).", "searches for saddles and their ends with a learned potential, and not DFT (239 atoms): 45 s on one shared H100.", "r²SCAN single point in our DFT code, 3 runs (239 atoms): 27 to 47 s each on 16 vCPUs (AMD EPYC, Intel Xeon).", "r²SCAN relaxation of a reaction's end in our DFT code, 6 runs (239 atoms): 78 to 320 s each on 16 vCPUs (AMD EPYC, Intel Xeon).", "r²SCAN elastic band in our DFT code, 2 runs (239 atoms): 757 to 1,706 s each on 16 vCPUs (AMD EPYC).", "HSE06 relaxation in our DFT code (236 atoms): 245 s on 16 vCPUs (AMD EPYC).", "HSE06 single point with a search for lower states in our DFT code (236 atoms): 29 s on one H200.", "HSE06 relaxation of a reaction's end in our DFT code, 2 runs (239 atoms): 633 to 713 s each on 16 vCPUs (AMD EPYC, Intel Xeon).", "HSE06 elastic band in our DFT code (239 atoms): 4,246 s on 32 vCPUs (Intel Xeon).", "HSE06 single point with a search for lower states in our DFT code, 3 runs (239 atoms): 31 to 36 s each on one H100.", "HISS single point with a search for lower states in our DFT code, 3 runs (239 atoms): 46 to 60 s each on one H100.", "HISS single point with a search for lower states in our DFT code (236 atoms): 48 s on one H200.", "RPBE single point with a search for lower states in our DFT code, 4 runs (236 to 239 atoms): 75 to 239 s each on 16 vCPUs (AMD EPYC, Intel Xeon).", "r²SCAN+rVV10 single point with a search for lower states in our DFT code, 4 runs (236 to 239 atoms): 293 to 367 s each on 16 vCPUs (Intel Xeon).", "r²SCAN displacements of hydrogen in our DFT code, 3 runs (239 atoms): 168 to 200 s each on 16 vCPUs (AMD EPYC)."]}